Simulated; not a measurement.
{"formula": "Al2O3", "space_group": "R-3c", "property": "point defect", "of": {"defect": "interstitial O"}, "method": {"name": "HSE06 supercell at one k-point, with the atoms relaxed from where r²SCAN left them after a search in PBEsol, and corrected for its size, with r²SCAN's changes of energy in a larger supercell of 190 atoms", "program": "VASP 6.6.1, with our DFT code for the band gap and the permittivities, and pydefect 0.10.1 for the correction", "known_error": "This sort of defect wasn't checked systematically, but donors' levels deeper than 0.1 eV were 0.3 eV from measured ones on average, and anion vacancies' 0.5 eV; those tests had no larger supercell and no relaxation in the hybrid."}, "notes": ["Charges from +2 to −2 were calculated, in a supercell of 80 atoms whose images lie 9.5 Å apart. There, at one mean-value k-point, away from Γ, VASP relaxed 18 defect structures with PBEsol, and then, with r²SCAN, the best at each charge that the defect held. A relaxation stops, often at its first step in the second functional, once it is predicted to gain under 4 meV more in the first or 8 meV in the second, and that gain is counted. One that runs out of steps may have up to 50 meV left. The size correction (after Kumagai and Oba) uses a static permittivity of 9.3 to 11.3 by axis.", "Each charge's spin was chosen in PBEsol, at a k-point that splits degenerate levels, so a higher one may be the true one. Only the nearest neighbours are listed, so longer bonds may be left out.", "The remaining notes are on the crystal's structure and ground state.", "The gap in r²SCAN is typically 20 to 30% too narrow, by our tests."], "caution": "Some of these results are doubtful; see the notes after them.", "structure": {"cell": {"a": 4.759, "c": 12.995}, "sites": [["Al", "12c", 0, 0, 0.1481], ["O", "18e", 0.3064, 0, 0.25]], "relaxed_in": "r²SCAN", "starting_structure": "a measured one from the Crystallography Open Database"}, "values": {"host_band_gap_eV": 8.09, "stable_charges": null, "transition_levels": [{"charges": "+2/+1", "above_valence_band_eV": null, "below_conduction_band_eV": null}, {"charges": "+1/0", "above_valence_band_eV": 1.07, "below_conduction_band_eV": 7.03}, {"charges": "0/-2", "above_valence_band_eV": 4.26, "below_conduction_band_eV": 3.84}]}, "ground_state": {"method": "r²SCAN", "program": "our DFT code", "energy_above_hull_meV_per_atom": 0, "magnetic_order": "none"}, "notes_on_the_results": {"notes": ["VASP then relaxed the perfect cell and five of the defect's structures in HSE06, on the same lattice. The perfect cell's atoms hardly moved. The valence-band top is the perfect cell's highest level, moved by r²SCAN's step from its k-point to the true top, and the gap of 8.1 eV is HSE06's by our DFT code.", "The study in r²SCAN has these doubts. At a charge of +2, but for the move of the valence-band top to HSE06's, holes are bound hardly more deeply than in the perfect crystal, if at all, and may lie on the host. So that charge isn't counted. Whether a charge more positive than +1 is stable isn't known, since that turns on an energy that this method can't give. The hybrid started only from its structures, so a level beside a charge of +2 isn't settled here either.", "With r²SCAN, VASP also relaxed the states that are stable or nearly so in a larger supercell, of 190 atoms whose images lie 12.7 Å apart, and corrected them likewise. That changed their energies by −0.04 eV at +2, −0.03 eV at +1, −0.03 eV at 0, +0.01 eV at −1 and −0.02 eV at −2. HSE06 wasn't run in that cell, and its energies at those charges are given the same changes.", "As the Fermi level rises through the gap, the defect's charge seems to go from +2 to +1, then 0, then −2. (+2/+1) isn't settled, and came out 0.21 eV above the valence-band top and 7.88 eV below the conduction-band bottom. (+1/0) lies 1.07 eV above the valence-band top and 7.03 eV below the conduction-band bottom. (0/−2) lies 4.26 eV above the valence-band top and 3.84 eV below the conduction-band bottom. It takes more than one electron at once (negative U), and there the charge −1 lies 0.40 eV higher.", "Counting from the valence-band top, the study from r²SCAN's energies, in the same gap, has (+2/+1) at 0.07 eV; (+1/0) at 1.24 eV; (0/−2) at 4.32 eV. Not all of that study's levels are settled.", "At a charge of −2, it has 4 Al at 1.86 to 2.00 Å and 3 O at 2.16 to 2.26 Å, and one O atom has moved 1.1 Å away from it. At a charge of 0, it has 1 O at 1.43 Å, and one O atom has moved 0.7 Å away from it. At a charge of +1, with one unpaired electron and 80% of the atoms' spin on two O, it has 1 O at 1.32 Å, and one O atom has moved 0.7 Å away from it. At a charge of +2, it has 2 O at 1.41 to 1.45 Å.", "The defect's own relaxation in HSE06 gained 0.74 eV at +2, 0.11 eV at +1, 0.03 eV at 0, 0.00 eV at −1 and 0.01 eV at −2.", "The following capture's numbers are only for information, and aren't settled, since one of its two states isn't counted as stable. At a charge of −1 the defect can capture an electron from the conduction-band bottom, which frees 4.24 eV. The atoms then move, by 2.9 amu^½ Å in mass-weighted distance, and give 3.00 eV to phonons, so the emission peaks at 1.24 eV. Of that relaxation, 0.68 eV is the correction for the cell's size, mostly for the ions' polarisation beyond it. The motion and its forces are only those within the cell. By the forces that set off that motion, the phonons' mean energy is 87 meV, and so the Huang–Rhys factor is 35. That makes the band 1.20 eV wide at half its height in the cold, and 1.24 eV at 300 K. The two states' parabolas cross 0.13 eV up, which is the classical barrier to capture without light. Any error in HSE06's gap passes into these energies. This capture is at the level (−1/−2), 3.85 eV above the valence-band top and 4.24 eV below the conduction-band bottom. That isn't among the levels above, since the state at a charge of −1 misses being stable by 0.40 eV where it comes nearest. In that state, with one unpaired electron and 87% of the atoms' spin on two O, it has 3 Al at 1.84 to 1.99 Å and 2 O at 1.86 to 2.16 Å, and one O atom has moved 1.0 Å away from it.", "That near the valence-band top, and at so high a charge, (+2/+1) may not lie in the gap at all, given the error of the correction for the cell's size.", "HSE06 often makes so wide a gap too narrow, by a few tenths of an eV or, in the widest, by over 2 eV, so levels may lie further from one edge or both than is given, and one just inside the true gap may be missed."]}, "run_times": {"this_property": ["Our DFT code, r²SCAN single point (10 atoms, 100 k-points): 6 s on 4 vCPUs (Intel Xeon).", "Our DFT code, HSE06 single point with band energies (10 atoms, 4×4×4 k-mesh, bands at 1 k-point): 9 s on 16 vCPUs (AMD EPYC).", "Our DFT code, r²SCAN single point with band energies (10 atoms, 6×6×6 k-mesh, bands at 4 k-points): 5 s on 4 vCPUs (Intel Xeon).", "Our DFT code, r²SCAN DFPT Γ-point phonons, permittivity and Born charges with their ground state (10 atoms, 100 k-points, 100-point k-mesh for the density and further k-points of its own for the field's response): 9 s on 16 vCPUs (AMD EPYC).", "pydefect, finite-size charge corrections, 26 runs: 2 to 3 s each on 4 vCPUs, summing to 55 s.", "Its runs, timed or not, include those on the perfect crystal, and the semilocal search for the defect's structures."]}}